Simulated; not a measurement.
{"formula": "CoMnBr4", "space_group": "C2/m", "property": "electric field gradients and quadrupole couplings", "method": {"name": "r²SCAN+U+rVV10 (U = 2.3 eV on Co and 1.7 eV on Mn)", "program": "dft", "known_error": "In our tests on 74 crystals, none a known magnet or with a U, 83 quadrupole couplings lay typically 10% from the measured ones, but small ones can be far off, and in four salts with nearly degenerate d orbitals Fe's Mössbauer splittings were mostly 1.6 to 3 times too large."}, "notes": ["The gradients are for atoms at rest. Vzz is the tensor's principal value of largest size. A coupling is the size of eQVzz/h, for the isotope's tabulated quadrupole moment Q (Stone, IAEA, INDC(NDS)-0833, 2021). A site's number counts its element's sites in the structure's order.", "The gradients are those of the magnetic state, whose order, uneven filling of the orbitals or slight distortion can give a site a gradient or an asymmetry that the structure's symmetry forbids. Where it makes a site's atoms differ, the largest is given. An NQR line leaves out the hyperfine field of that order, which would split it.", "The remaining notes are on the crystal's structure and ground state.", "In our tests on five chlorides and bromides, the gap in r²SCAN with a U was up to 1.5 eV too narrow.", "r²SCAN+U+rVV10 can choose the wrong magnetic order, or give one to a crystal that really has none."], "caution": "Some of these results are doubtful; see the notes after them.", "values": {"sites": {"Co": {"Vzz_1e21_V_per_m2": 8.09, "asymmetry": 0.1, "isotope": "59Co", "quadrupole_coupling_size_MHz": 82.1, "highest_NQR_line_MHz": 17.6}, "Mn": {"Vzz_1e21_V_per_m2": 0.53, "asymmetry": 0.68, "isotope": "55Mn", "quadrupole_coupling_size_MHz": 4.22, "highest_NQR_line_MHz": 1.18}, "Br1": {"Vzz_1e21_V_per_m2": 4.95, "asymmetry": 0.34, "Vzz_axis": "at 19° to its shortest bond (to Co)", "isotope": "79Br", "quadrupole_coupling_size_MHz": 36.9, "highest_NQR_line_MHz": 18.8}, "Br2": {"Vzz_1e21_V_per_m2": -4.97, "asymmetry": 0.98, "isotope": "79Br", "quadrupole_coupling_size_MHz": 37.1, "highest_NQR_line_MHz": 21.3}}}, "structure": {"cell": {"a": 14.022, "b": 3.802, "c": 6.592, "beta": 118.09}, "sites": [["Co", "2a", 0, 0, 0], ["Mn", "2d", 0, 0.5, 0.5], ["Br", "4i", 0.1206, 0, 0.4462], ["Br", "4i", 0.3817, 0, 0.0405]], "relaxed_in": "r²SCAN+U+rVV10 (U = 2.3 eV on Co and 1.7 eV on Mn)", "starting_structure": "a calculated one from the Alexandria database"}, "ground_state": {"method": "r²SCAN+U+rVV10", "program": "dft", "energy_above_hull_meV_per_atom": 5, "magnetic_order": "antiferromagnetic"}, "notes_on_the_results": {"notes": ["By Löwdin's projections, Br1's p orbital along the axis of Vzz holds 1.83 electrons, and the two across it 1.86 each on average; Br2's p orbital along the axis of Vzz holds 1.87 electrons, and the two across it 1.84 each on average. These counts move charge from anions to cations, so they compare only between sites with like neighbours, and to about 0.03 electron. In our tests an imbalance of under 0.2 electron followed the gradient poorly.", "Where the asymmetry is near 1, Vzz's sign and axis say little.", "The remaining notes are on the crystal's structure and ground state.", "The electrons with a U may settle in several states, and this is the lowest that a search found in this cell."]}, "run_times": {"this_property": ["r²SCAN+U+rVV10 single point with electric field gradients (12 atoms, 144 k-points, spin-polarised): 23 s on 16 vCPUs (Intel Xeon).", "r²SCAN+U+rVV10 single point (12 atoms, 144 k-points, spin-polarised): 28 s on 16 vCPUs (Intel Xeon).", "Together these used 14 vCPU-minutes."]}}